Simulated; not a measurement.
{"material": "amorphous SiO₂/largely crystalline HfO₂ with an oxide layer of Hg", "family": "dipole layers between amorphous silica and largely crystalline hafnia", "design": {"dopant": "Hg", "codopant": null, "share": 50}, "added_cations_1e14_per_cm2": {"Hg": 7.26}, "method": "Learned potentials made this structure. NEP89 quenched the two films, and PET-MAD relaxed them, and then, with every mass set to 25 u, melted the middle of the stack at 5000 K, held it at 3200 K for 4.5 ps, cooled it to 1400 K in 9 ps and then to 100 K, and relaxed it. r²SCAN at 500 eV (PAW, Γ point, dipole correction) then relaxed it for up to 12 steps, towards 0.12 eV/Å. Atoms tagged 0 stayed where the potentials put them, and those tagged 2 moved as one body. The undoped stacks' and crystalline oxides' values were calculated beforehand in the DFT code, with the same PAW files. A threshold shift is the vacuum step of a blank, which is the same stack with a layer of HfO₂, less this stack's.", "check_against_measurements": "This method missed its check: for six elements, differences between mean shifts were 0.32 V off, where 0.25 was allowed and predicting no change gives 0.44. That supports a large change's direction, and not its size. The other quantities are unchecked. No measured shift was compared for Hg.", "limits": "There is no silicon channel, gate metal or fixed charge, and the layer was put at the interface by hand. The potentials have no explicit long-range electrostatics. PET-MAD's energies favour large dipoles more than r²SCAN's do, so it probably exaggerates differences between layers. The slab's free faces can set its gap. The melt's height is fixed by an assumed volume for each oxide, which the added thickness mostly repeats.", "note": "This is one small glass. Its step scatters from glass to glass by 0.6 to 1.2 V, depending on the layer, so only the mean of many is a prediction. A state's shares are as the DFT code divides it among the atoms, and another division would give other shares.", "zero_of_the_shifts": "The blank only adds HfO₂ to HfO₂, which should shift nothing, yet its vacuum step lies 0.26 ± 0.05 V from that of the stack with no layer, for an unknown cause. So the zero of these shifts is unsure by about that much, and those from the blank were mostly more negative than the measured ones.", "r2SCAN": {"vacuum_step_hafnia_less_silica_eV": -0.639, "slab_gap_eV": 1.668, "highest_filled_state_shares": {"O": 0.69, "Si": 0.01, "Hf": 0.02, "Hg": 0.28}, "lowest_empty_state_shares": {"O": 0.48, "Si": 0.01, "Hf": 0.02, "Hg": 0.49}, "threshold_shift_V": -0.92, "largest_force_left_eV_per_angstrom": 1.051, "dopants": {"Hg": {"effective_coordination_number": 2.46, "oxygen_bond_angstrom": 2.066, "share_of_its_oxygens_on_Si": 0.4, "share_of_its_oxygens_on_Hf": 0.53}}, "Si_O_Si_bridges": 45, "oxygens_on_one_Si": 6, "O_O_bonds": 0}, "structure_from_the_learned_potentials": {"cell_angstrom": [10.5, 10.5, 29.0], "elements": "O O Si O O O O Si Si O O Si O O O Si O O Si Si Si O O Si O O O Si O O Si Si O O O O O Si Si O O O Si Si O O Si O O Si O O O O O O O O O Si O Si Si O O O O Si Si O O Si O Hf O Hf O Hf Hf O O Hf Hf O O O O Hf O O O O O O O Hf O Hf O Hf O Hf O O Hf O O Hf O O O Hf O Hf O O O O O Hf O O O Hf O O O O Hf Hf O Hf Hf Hf O O O Hf O O O O O Hf O Hg O Hg Hg Hg Hg Hg O O Hg O O Hg O O", "tags": "0111010001010011100100100000110011000100101011101110101000011010111101111122111211212222112221121111121221112222222211111211121212211212222112221111111111111111", "positions_angstrom": [[2.293, 9.936, 7.19], [8.025, 0.628, 9.776], [5.204, 7.55, 12.026], [2.587, 5.441, 10.827], [10.026, 10.475, 7.395], [9.032, 6.315, 11.995], [7.614, 9.796, 6.086], [3.198, 8.731, 6.596], [0.568, 2.601, 8.663], [3.974, 1.137, 12.463], [9.346, 1.275, 5.298], [5.173, 0.055, 12.257], [1.461, 1.271, 8.671], [9.196, 4.045, 5.43], [5.585, 3.144, 12.004], [6.665, 6.443, 9.706], [9.771, 3.796, 16.27], [6.15, 9.936, 8.242], [1.002, 10.329, 8.089], [6.919, 3.935, 11.668], [3.392, 6.002, 7.472], [3.493, 7.612, 7.748], [7.294, 4.72, 13.052], [0.441, 7.893, 5.795], [5.853, 1.203, 6.28], [0.282, 7.858, 7.437], [1.754, 5.787, 7.538], [6.083, 5.442, 6.737], [8.065, 7.289, 9.812], [5.666, 0.275, 10.726], [0.398, 6.431, 8.247], [9.341, 2.633, 6.219], [6.799, 5.014, 10.469], [3.468, 3.029, 10.613], [2.081, 8.043, 5.523], [0.166, 2.857, 7.121], [4.703, 9.292, 6.114], [2.893, 4.274, 9.76], [6.062, 10.117, 6.625], [10.09, 9.16, 5.214], [3.39, 3.507, 13.372], [6.029, 2.026, 8.741], [2.492, 6.498, 12.066], [9.2, 10.286, 5.99], [1.013, 9.332, 9.354], [1.465, 3.821, 9.177], [1.087, 9.111, 10.947], [9.614, 5.577, 7.652], [9.744, 0.947, 11.79], [4.027, 2.732, 12.111], [9.797, 2.533, 9.603], [6.267, 6.156, 8.18], [4.048, 6.578, 12.593], [4.55, 5.86, 6.271], [4.649, 9.029, 12.3], [10.116, 6.56, 5.284], [7.469, 5.895, 5.964], [5.995, 3.833, 6.741], [8.076, 2.392, 7.199], [6.458, 0.571, 9.385], [6.23, 0.242, 13.453], [9.087, 5.544, 6.075], [8.922, 1.691, 10.636], [3.85, 4.76, 8.442], [10.04, 8.591, 11.302], [2.076, 7.89, 11.358], [5.489, 7.292, 10.437], [9.419, 7.214, 10.717], [6.465, 2.39, 7.223], [7.99, 2.815, 11.333], [0.119, 6.542, 9.817], [7.845, 6.25, 13.104], [6.44, 7.158, 19.976], [8.224, 0.757, 19.614], [4.694, 0.503, 21.776], [8.186, 1.765, 23.355], [1.27, 9.932, 18.056], [1.219, 6.035, 19.637], [2.976, 3.373, 18.333], [6.432, 2.916, 23.784], [6.458, 4.594, 20.098], [6.43, 8.616, 18.549], [9.932, 4.351, 22.253], [6.434, 1.846, 19.862], [4.694, 5.753, 21.771], [9.939, 0.474, 23.729], [1.183, 0.508, 21.772], [4.688, 7.012, 23.352], [9.954, 1.895, 19.884], [8.06, 7.408, 18.034], [9.942, 8.166, 23.782], [8.19, 8.481, 21.969], [4.691, 8.48, 21.964], [6.45, 9.846, 20.141], [1.5, 6.164, 13.306], [4.687, 1.765, 23.355], [10.182, 8.317, 16.198], [4.705, 5.983, 19.651], [9.931, 7.124, 19.704], [6.367, 3.315, 18.386], [4.706, 9.884, 18.166], [1.184, 1.766, 23.354], [1.356, 7.43, 18.129], [1.183, 3.232, 21.963], [1.186, 7.016, 23.349], [2.916, 9.847, 20.128], [1.197, 4.631, 18.235], [9.948, 3.38, 18.389], [6.443, 0.475, 23.727], [4.686, 3.227, 21.96], [2.936, 5.723, 23.715], [9.939, 9.603, 22.256], [8.182, 5.758, 21.772], [2.935, 4.346, 22.25], [8.184, 3.231, 21.965], [1.178, 5.756, 21.769], [2.891, 1.863, 19.809], [2.972, 4.618, 20.1], [4.71, 4.644, 18.178], [9.931, 8.545, 18.156], [2.994, 7.144, 20.006], [2.936, 8.163, 23.78], [1.101, 2.123, 17.98], [4.67, 0.789, 19.618], [9.86, 4.616, 20.087], [6.437, 5.723, 23.728], [8.097, 4.74, 18.108], [6.436, 8.165, 23.786], [2.997, 8.564, 18.568], [6.442, 9.598, 22.258], [8.194, 0.508, 21.774], [1.146, 0.76, 19.624], [8.177, 6.051, 19.669], [6.435, 4.35, 22.255], [8.197, 2.22, 18.132], [9.934, 2.917, 23.782], [2.936, 0.474, 23.723], [8.188, 7.013, 23.356], [2.935, 2.915, 23.78], [8.484, 6.637, 14.511], [9.975, 9.849, 20.032], [1.189, 8.483, 21.958], [9.933, 5.724, 23.724], [2.94, 9.599, 22.255], [9.44, 0.877, 14.939], [0.585, 7.316, 14.722], [4.705, 7.428, 18.115], [8.216, 5.622, 16.219], [7.998, 2.126, 15.557], [4.839, 3.448, 14.907], [1.395, 0.382, 13.572], [0.93, 0.557, 16.094], [1.652, 10.432, 11.615], [4.689, 2.15, 18.086], [8.226, 0.324, 13.052], [6.626, 7.274, 12.767], [8.147, 9.885, 18.128], [1.178, 3.817, 15.58], [3.035, 3.512, 16.282], [6.483, 3.411, 16.189]]}, "structure_after_r2SCAN": {"cell_angstrom": [10.5, 10.5, 29.0], "elements": "O O Si O O O O Si Si O O Si O O O Si O O Si Si Si O O Si O O O Si O O Si Si O O O O O Si Si O O O Si Si O O Si O O Si O O O O O O O O O Si O Si Si O O O O Si Si O O Si O Hf O Hf O Hf Hf O O Hf Hf O O O O Hf O O O O O O O Hf O Hf O Hf O Hf O O Hf O O Hf O O O Hf O Hf O O O O O Hf O O O Hf O O O O Hf Hf O Hf Hf Hf O O O Hf O O O O O Hf O Hg O Hg Hg Hg Hg Hg O O Hg O O Hg O O", "tags": "0111010001010011100100100000110011000100101011101110101000011010111101111122111211212222112221121111121221112222222211111211121212211212222112221111111111111111", "positions_angstrom": [[2.293, 9.936, 7.19], [7.936, 0.684, 9.844], [5.208, 7.578, 12.019], [2.607, 5.477, 10.759], [10.026, 10.475, 7.395], [8.994, 6.3, 12.001], [7.614, 9.796, 6.086], [3.198, 8.731, 6.596], [0.568, 2.601, 8.663], [3.89, 1.176, 12.466], [9.346, 1.275, 5.298], [5.031, 0.059, 12.256], [1.461, 1.271, 8.671], [9.196, 4.045, 5.43], [5.696, 2.98, 11.883], [6.655, 6.487, 9.698], [10.17, 3.581, 16.205], [6.15, 9.936, 8.242], [1.002, 10.329, 8.089], [6.91, 3.992, 11.664], [3.392, 6.002, 7.472], [3.493, 7.612, 7.748], [7.179, 4.784, 13.065], [0.441, 7.893, 5.795], [5.853, 1.203, 6.28], [0.282, 7.858, 7.437], [1.754, 5.787, 7.538], [6.083, 5.442, 6.737], [8.072, 7.307, 9.809], [5.589, 0.245, 10.738], [0.398, 6.431, 8.247], [9.341, 2.633, 6.219], [6.732, 5.061, 10.476], [3.483, 3.063, 10.643], [2.081, 8.043, 5.523], [0.166, 2.857, 7.121], [4.703, 9.292, 6.114], [2.903, 4.271, 9.748], [6.062, 10.117, 6.625], [10.09, 9.16, 5.214], [3.642, 3.626, 13.39], [6.029, 2.026, 8.741], [2.541, 6.486, 12.02], [9.2, 10.286, 5.99], [1.02, 9.339, 9.361], [1.465, 3.807, 9.198], [1.106, 9.062, 10.935], [9.614, 5.577, 7.652], [9.547, 0.935, 11.832], [4.098, 2.764, 12.116], [9.808, 2.489, 9.602], [6.267, 6.156, 8.18], [4.091, 6.551, 12.555], [4.55, 5.86, 6.271], [4.573, 9.024, 12.331], [10.116, 6.56, 5.284], [7.469, 5.895, 5.964], [5.995, 3.833, 6.741], [8.076, 2.392, 7.199], [6.384, 0.571, 9.396], [6.08, 0.241, 13.504], [9.087, 5.544, 6.075], [8.851, 1.772, 10.623], [3.85, 4.76, 8.442], [10.068, 8.561, 11.323], [2.144, 7.897, 11.328], [5.505, 7.376, 10.424], [9.415, 7.191, 10.727], [6.465, 2.39, 7.223], [8.124, 3.003, 11.357], [0.116, 6.534, 9.822], [7.819, 6.29, 13.134], [6.848, 6.916, 19.943], [8.63, 0.524, 19.584], [5.115, 0.247, 21.746], [8.607, 1.509, 23.325], [1.794, 9.783, 17.962], [1.64, 5.791, 19.62], [3.4, 3.106, 18.332], [6.853, 2.66, 23.754], [6.888, 4.344, 20.041], [6.831, 8.37, 18.534], [10.353, 4.094, 22.222], [6.883, 1.621, 19.82], [5.114, 5.497, 21.74], [10.36, 0.218, 23.699], [1.604, 0.252, 21.741], [5.109, 6.756, 23.322], [10.346, 1.654, 19.862], [8.505, 7.158, 18.046], [10.363, 7.91, 23.752], [8.61, 8.225, 21.938], [5.112, 8.224, 21.933], [6.872, 9.612, 20.101], [1.516, 6.106, 13.206], [5.108, 1.509, 23.325], [10.504, 8.25, 16.215], [5.12, 5.724, 19.616], [10.326, 6.862, 19.768], [6.783, 3.067, 18.349], [5.131, 9.631, 18.156], [1.605, 1.51, 23.323], [1.705, 7.254, 18.147], [1.604, 2.976, 21.932], [1.606, 6.76, 23.318], [3.318, 9.603, 20.077], [1.604, 4.43, 18.17], [10.368, 3.148, 18.39], [6.864, 0.219, 23.696], [5.107, 2.971, 21.93], [3.356, 5.467, 23.684], [10.36, 9.346, 22.225], [8.603, 5.502, 21.741], [3.356, 4.09, 22.219], [8.604, 2.975, 21.934], [1.599, 5.5, 21.738], [3.329, 1.632, 19.814], [3.382, 4.38, 20.049], [5.135, 4.395, 18.117], [10.288, 8.259, 18.276], [3.414, 6.898, 19.953], [3.357, 7.907, 23.75], [1.523, 1.929, 18.026], [5.104, 0.538, 19.604], [10.263, 4.359, 20.042], [6.858, 5.467, 23.698], [8.516, 4.499, 18.029], [6.857, 7.909, 23.755], [3.438, 8.308, 18.537], [6.863, 9.342, 22.227], [8.615, 0.252, 21.743], [1.591, 0.554, 19.636], [8.568, 5.776, 19.663], [6.856, 4.094, 22.224], [8.631, 1.947, 18.011], [10.355, 2.661, 23.752], [3.357, 0.218, 23.692], [8.609, 6.757, 23.326], [3.356, 2.658, 23.75], [8.456, 6.651, 14.543], [10.434, 9.594, 19.95], [1.609, 8.226, 21.928], [10.354, 5.468, 23.694], [3.36, 9.342, 22.225], [10.066, 0.843, 14.874], [0.762, 7.226, 14.7], [5.126, 7.168, 18.078], [8.581, 5.474, 16.194], [8.509, 2.169, 15.448], [5.16, 3.397, 14.878], [0.842, 0.461, 13.31], [0.767, 0.142, 16.382], [1.649, 10.394, 11.651], [5.117, 1.9, 18.077], [7.927, 0.405, 12.889], [6.641, 7.363, 12.768], [8.562, 9.642, 18.103], [1.596, 3.542, 15.611], [3.432, 3.076, 16.26], [6.853, 3.2, 16.096]]}, "run_times": ["melt and quench of 2 cells with the learned potential PET-MAD, 64 runs (160 atoms): 2,447 to 7,797 s each on 4 vCPUs (AMD EPYC, Intel Xeon).", "r²SCAN relaxation, 121 runs (160 atoms): 114 to 1,939 s each on 16 vCPUs (AMD EPYC, Intel Xeon).", "HSE06 single point, 3 runs (160 atoms): 553 to 1,151 s each on 16 vCPUs (AMD EPYC, Intel Xeon)."]}